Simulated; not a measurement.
{"formula": "MgRh2SnO6", "space_group": "R3", "property": "surface energy and band edges", "of": {"face": "(0 1 -1 2)", "terminations": ["2 O, with MgSn at 0.34 Å beneath it as cut", "2 O, with 2 Rh at 0.39 Å beneath it as cut"]}, "method": {"name": "r²SCAN on a slab, with HSE06 for the band edges that are marked so", "program": "dft", "known_error": "We haven't tested such a face's values against measurement."}, "notes": ["The surface stress is rough: in our test on one face of a metal, it went from 0.8 to 1.9 N/m with the mesh and the thickness.", "The cut breaks 6.9 Rh–O (2.06 Å), 3.5 Mg–O (2.03 Å) and 3.5 Sn–O (2.03 Å) bonds per nm², for the two new faces together.", "The slab's two sides differ, so its energy and stress are their means, and any pair of numbers is in the order of the terminations.", "The slab is bare and stoichiometric. A learned potential (PET-OMat) chose its cut and starting positions, from which r²SCAN relaxed it, with its middle held. A reconstruction may have been missed.", "The values leave out spin–orbit coupling.", "The remaining notes are on the crystal's structure and ground state.", "In our tests on compounds of Rh, Ir, Pd, Pt or Au with oxygen or a halogen, the gap in r²SCAN was typically 30 to 50% narrower than HSE06's, which may itself be too wide."], "caution": "Some of these results are doubtful; see the notes after them.", "structure": {"cell": {"a": 5.208, "c": 13.91}, "sites": [["Mg", "3a", 0, 0, 0], ["Rh", "3a", 0, 0, 0.2031], ["Rh", "3a", 0, 0, 0.7028], ["Sn", "3a", 0, 0, 0.5009], ["O", "9b", 0.0363, 0.6701, 0.2721], ["O", "9b", 0.0356, 0.3656, 0.7731]], "relaxed_in": "r²SCAN", "starting_structure": "a calculated one from the Alexandria database", "slab": {"atoms": 50, "thickness_A": 18.9, "surface_cell": {"a": 5.21, "b": 5.53, "gamma": 90.0}}}, "values": {"mean_surface_energy_J_per_m2": 1.57, "ionisation_energy_eV": null, "electron_affinity_eV": null, "mean_tensile_surface_stress_averaged_over_directions_N_per_m": 0.5, "outer_atoms_move_out_from_slab_middle_A": [{"O": 0.02}, {"O": -0.04}]}, "ground_state": {"method": "r²SCAN", "program": "dft", "energy_above_hull_meV_per_atom": 19, "magnetic_order": "none"}, "notes_on_the_results": {"notes": ["Once relaxed, the slab seems to have an electric field inside, which tilts its levels from one face to the other. So its levels are unreliable, and aren't given as values.", "The slab has next to no gap, because its faces have states of their own or charge passes between them. Moments or a larger reconstruction could open a gap and lower the energy."]}, "run_times": {"this_property": ["The learned potential PET-OMat, first guess at the structure, which DFT may not use (10 atoms): 4 s on 4 vCPUs (AMD EPYC).", "The learned potential PET-OMat, screening and relaxations of candidate slabs, 3 runs (at most 128 atoms): from 1.8 min (1 face) to 8.8 min (14 faces) on 16 vCPUs, summing to 12 min.", "r²SCAN single point, 26 runs: from 15 s (20 atoms, 72 k-points) to 15 min (100 atoms, 66 k-points, cell with vacuum) on 16 vCPUs (Intel Xeon), summing to 74 min.", "r²SCAN single point, 5 runs: from 16 s (10 atoms, 112 k-points) to 54 s (20 atoms, 72 k-points) on 4 vCPUs (Intel Xeon), summing to 2.5 min.", "r²SCAN relaxation in a fixed cell, 9 runs (cell with vacuum): from 14 s (30 atoms, 16 k-points, 7 steps) to 11 min (100 atoms, 28 k-points, 8 steps) on 16 vCPUs (Intel Xeon), summing to 22 min.", "r²SCAN single point with band energies (50 atoms, 110 k-points, bands at 38 k-points, cell with vacuum): 5.4 min on 16 vCPUs (Intel Xeon).", "r²SCAN single point with band energies, 2 runs (10 atoms, bands at 1 k-point): 9 s (98 k-points) and 9 s (4×4×4 k-mesh) on 4 vCPUs (Intel Xeon).", "HSE06 single point with band energies (10 atoms, 98 k-points, bands at 4 k-points): 24 s on 16 vCPUs (Intel Xeon).", "HSE06 single point, 3 runs (cell with vacuum): from 1.9 min (30 atoms, 16 k-points) to 7.8 min (60 atoms, 12 k-points) on 16 vCPUs (Intel Xeon), summing to 12 min.", "Together these used 34 vCPU-hours.", "These runs were for 6 cuts of its faces together."]}}